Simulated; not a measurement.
{"formula": "Hf2Ni2Ga", "space_group": "P4/mbm", "property": "Bader charges", "method": {"name": "r²SCAN, with Bader's analysis of the density", "program": "our DFT code", "known_error": "In our tests on over 100 crystals, our DFT code's and VASP's mean charges of an element differed by 0.01 e in the median, and by about 0.3 e at most, in perchlorates, where our DFT code's match a calculation with all the electrons."}, "notes": ["A Bader charge is not an oxidation state: in a salt it's usually smaller, and in an alloy it also counts how the atoms share the space.", "Our own script averages the atoms' charges, and gives any maximum of the density on a bond between two like atoms of a non-metal or metalloid to those atoms.", "Electrons between the atoms, as in an electride, count as an atom's unless the density has a maximum there.", "The values leave out spin–orbit coupling."], "structure": {"cell": {"a": 6.908, "c": 3.282}, "sites": [["Hf", "4g", 0.1712, 0.6712, 0], ["Ni", "4h", 0.3734, 0.8734, 0.5], ["Ga", "2b", 0, 0, 0.5]], "relaxed_in": "r²SCAN", "starting_structure": "a calculated one from the Open Quantum Materials Database"}, "values": {"mean_charges_e": {"Hf": 1.56, "Ni": -1.29, "Ga": -0.54}, "mean_basin_volumes_Å3": {"Hf": 13.7, "Ni": 16.1, "Ga": 18.6}}, "ground_state": {"method": "r²SCAN", "program": "our DFT code", "energy_above_hull_meV_per_atom": 33, "magnetic_order": "none"}, "run_times": {"this_property": ["Our DFT code, r²SCAN single point with Bader charges (10 atoms, 550 k-points): 41 s on 4 vCPUs (AMD EPYC)."]}}